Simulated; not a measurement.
{"formula": "Ba2SeF2", "space_group": "I4/mmm", "property": "orbital make-up of the electronic states", "method": {"name": "r²SCAN+rVV10, with Löwdin's projections of the states", "program": "our DFT code", "known_error": "In our tests on 61 crystals, our DFT code and VASP agreed within 0.05 eV on a centre and 1 point on a share nine times in ten, but another choice of orbitals often changes a share by 10 to 60% of itself, and typically moves a centre by 0.1 eV, or by 0.3 for an early metal's d and 0.7 for a metal's p."}, "notes": ["Our DFT code projects the states on free atoms' orbitals, made orthogonal by Löwdin's method, and our own script averages over energy, so counts and shares are approximate.", "A shell's centre is the mean energy of the middle 80% of its filled states, over all its element's atoms, and its marks are the means around their 10% and 90% points. Its count includes its share of the bonds, so a formally empty shell has one too.", "What a shell has below the lowest energy that is counted, as in the 2s bands of N, O and F, is left out, so its count can be short.", "Energies are from the valence-band top, and states are counted down to −12 eV, or −17 for Ba 5p. A shell may have gaps between its marks, so its centre is a mean and needn't be a level. Weight in a distant band can pull a mark far out, and the centre too.", "The shares of the highest filled and the lowest empty state are means over any states that are degenerate with them. Those within 0.3 eV can differ, since a flatter band nearby can outweigh that state.", "The rest of the states lies in shells that aren't named, such as most elements' outer s, or in no orbital, as between the atoms. Most metals' empty p shells aren't projected on, so their neighbours' counts and shares take in part of that weight.", "The empty d shell of Ba is projected on for the shares, and not for the counts.", "The d shell of Ba is wide enough to take in part of the neighbours' states, so its weight in the filled states can be too high.", "These states are calculated without spin–orbit coupling, which would split Ba 5p and Se 4p.", "The remaining notes are on the crystal's structure and ground state.", "The gap in r²SCAN+rVV10 is typically 20 to 30% too narrow, by our tests."], "values": {"filled_shells": {"Ba 5p": {"electrons_per_atom": 5.9, "centre_eV": -12.04, "lower_mark_eV": -12.5, "upper_mark_eV": -10.9}, "Se 4p": {"electrons_per_atom": 5.4, "centre_eV": -0.8, "lower_mark_eV": -1.4, "upper_mark_eV": -0.2}, "F 2p": {"electrons_per_atom": 5.7, "centre_eV": -4.66, "lower_mark_eV": -5.0, "upper_mark_eV": -4.2}}, "shares_within_0.3_eV_of_the_valence_band_top_percent": {"Se 4p": 85, "Ba 5d": 12, "F 2p": 1, "the rest": 3}, "shares_within_0.3_eV_of_the_conduction_band_bottom_percent": {"Ba 5d": 89, "F 2p": 5, "the rest": 5}, "shares_of_the_highest_filled_state_percent": {"Se 4p": 86, "Ba 5d": 11, "F 2p": 1, "the rest": 2}, "shares_of_the_lowest_empty_state_percent": {"Ba 5d": 89, "F 2p": 6, "the rest": 5}}, "structure": {"cell": {"a": 4.185, "c": 13.693}, "sites": [["Ba", "4e", 0, 0, 0.3646], ["Se", "2a", 0, 0, 0], ["F", "4d", 0, 0.5, 0.25]], "relaxed_in": "r²SCAN+rVV10", "starting_structure": "a calculated one from the Alexandria database"}, "ground_state": {"method": "r²SCAN+rVV10", "program": "our DFT code", "energy_above_hull_meV_per_atom": 15, "magnetic_order": "none"}, "notes_on_the_results": {"notes": ["The highest energy at which Ba 5p holds most of the states is −11.52 eV, and the next band begins 0.70 eV above that."]}, "run_times": {"this_property": ["Our DFT code, r²SCAN+rVV10 single point with density of states, 2 runs (5 atoms, 6×6×6 k-mesh, 14×14×14 k-mesh for the density of states): 8 to 9 s each on 16 vCPUs (AMD EPYC).", "Of these, the runs added for the analysis of the shells (methods run: r²SCAN+rVV10) used 2.1 vCPU-minutes.", "Of these, the runs added for the analysis of the band edges (methods run: r²SCAN+rVV10) used 2.4 vCPU-minutes.", "A calculation may also rest on runs that weren't added for it."]}}